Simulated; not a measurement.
{"formula": "C11H13ClN2O2", "space_group": "P2_1", "property": "point defect", "of": {"defect": "O vacancy", "site": ["O", "2a", 0.4101, 0.9544, 0.1467]}, "method": {"name": "DD-RSH-CAM supercell at one k-point, with the atoms held where r²SCAN+rVV10 left them after a search in PBEsol, and corrected for its size", "program": "VASP 6.6.1, with our DFT code for the band gap and the permittivities, and pydefect 0.10.1 for the correction", "known_error": "Seven anion vacancies' levels were 0.2 eV from measured ones on average."}, "notes": ["Only the nearest neighbours are listed, so longer bonds may be left out.", "The remaining notes are on the crystal's structure and ground state.", "In a crystal of molecules, the gap in r²SCAN+rVV10 was typically 35 to 45% narrower than by G₀W₀ in our tests."], "caution": "Some of these results are doubtful; see the notes after them.", "structure": {"cell": {"a": 7.394, "b": 5.247, "c": 14.329, "beta": 99.12}, "sites": [["C", "2a", 0.0016, 0, 0.3384], ["C", "2a", 0.0213, 0.7832, 0.3986], ["C", "2a", 0.1562, 0.1463, 0.3293], ["C", "2a", 0.188, 0.5172, 0.7023], ["C", "2a", 0.1899, 0.7095, 0.4492], ["C", "2a", 0.2738, 0.3148, 0.6666], ["C", "2a", 0.2721, 0.7167, 0.7703], ["C", "2a", 0.3089, 0.6305, 0.8737], ["C", "2a", 0.3237, 0.0728, 0.3791], ["C", "2a", 0.3408, 0.8577, 0.4383], ["C", "2a", 0.4406, 0.4081, 0.89], ["H", "2a", 0.0415, 0.7051, 0.8927], ["H", "2a", 0.079, 0.3917, 0.8775], ["H", "2a", 0.1545, 0.532, 0.9799], ["H", "2a", 0.1463, 0.312, 0.2837], ["H", "2a", 0.1787, 0.0233, 0.5677], ["H", "2a", 0.1825, 0.8834, 0.7663], ["H", "2a", 0.2031, 0.5415, 0.4938], ["H", "2a", 0.323, 0.8082, 0.1365], ["H", "2a", 0.3692, 0.7897, 0.917], ["H", "2a", 0.4035, 0.7816, 0.7535], ["H", "2a", 0.4163, 0.2605, 0.6793], ["H", "2a", 0.4451, 0.1823, 0.372], ["H", "2a", 0.4746, 0.8054, 0.4758], ["O", "2a", 0.4092, 0.2148, 0.9313], ["O", "2a", 0.4101, 0.9544, 0.1467], ["N", "2a", 0.1361, 0.5588, 0.9072], ["N", "2a", 0.1487, 0.1752, 0.6062], ["Cl", "2a", 0.111, 0.5607, 0.1247]], "relaxed_in": "r²SCAN+rVV10", "starting_structure": "a measured one from the Crystallography Open Database"}, "values": {"host_band_gap_eV": 5.83, "stable_charges": [0, -1], "transition_levels": [{"charges": "0/-1", "above_valence_band_eV": 5.37, "below_conduction_band_eV": 0.46}]}, "ground_state": {"method": "r²SCAN+rVV10", "program": "our DFT code", "energy_above_hull_meV_per_atom": 155, "magnetic_order": "none"}, "notes_on_the_results": {"notes": ["Charges from +2 to −2 were calculated, in a supercell of 116 atoms whose images lie 9.1 Å apart. There, at one mean-value k-point, away from Γ, VASP relaxed nine defect structures with PBEsol, and then, with r²SCAN+rVV10, the best at each charge that the defect held. A relaxation stops, often at its first step in the second functional, once it is predicted to gain under 4 meV more in the first or 8 meV in the second, and that gain is counted. One that runs out of steps may have up to 50 meV left. The size correction (after Kumagai and Oba) uses a static permittivity of 3.5 to 4.1 by axis. Of two sites it is on the one that is lowest at a charge of 0, by 1.93 eV in PBEsol. Its other charges were started only there, and on another site its levels may differ.", "VASP then ran DD-RSH-CAM on three of the defect's structures and on the perfect cell, with the atoms held. Those are the states that were stable in r²SCAN or might become so, and the hybrid hasn't tested any other charge. The valence-band top is the perfect cell's highest level, moved by r²SCAN's step from its k-point to the true top, and the gap of 5.8 eV is DD-RSH-CAM's by our DFT code. DD-RSH-CAM's share of exact exchange falls from 100% at short range to 36% at long range, which is the inverse of the crystal's electronic permittivity, and is half way between at 0.4 Å.", "As the Fermi level rises through the gap, the defect's charge goes from 0 to −1. (0/−1) lies 5.37 eV above the valence-band top and 0.46 eV below the conduction-band bottom. No positive state was found to be stable in the gap.", "Counting from the valence-band top, the study from r²SCAN+rVV10's energies, in HSE06's gap of 4.2 eV, has (0/−1) at 3.89 eV. That puts (0/−1) 0.28 eV below HSE06's conduction-band bottom.", "At a charge of 0, one H atom nearby moves 1.1 Å, into the empty site, and then has 1 C at 1.11 Å. At a charge of −1, with one unpaired electron and 82% of the atoms' spin on one C and one O, its nearest H (at first 1.00 Å away) moves about 0.25 Å inwards, and one C and one H have formed a bond of 1.10 Å.", "At a charge of −1, DD-RSH-CAM leaves a force of 1.7 eV/Å, net of any in the perfect cell, on an atom, so that state might gain up to some tenths of an eV by relaxing.", "In the study in r²SCAN, the last electron at a charge of −1 is bound hardly more deeply, if at all, than one that traps itself in the perfect crystal, which gains perhaps 0.17 eV with its self-interaction avoided. So it may belong or pass to the host, and that charge may not be stable. In our tests on nine oxides of Zn, Cd or main-group metals, DD-RSH-CAM's gap was always wider than the measured one, by 0.7 eV on average. So this gap may be too wide, and levels may lie nearer one edge or both than is given."]}, "run_times": {"this_property": ["Our DFT code, r²SCAN DFPT permittivity and Born charges with their ground state (58 atoms, 18 k-points, further k-points of its own for the field's response): 98 s on 16 vCPUs (Intel Xeon).", "Our DFT code, RPA@r²SCAN dielectric matrix at one q-point with its ground state (58 atoms, 2 k-points, 2,290 empty bands, 100 eV screening cutoff): 6.2 min on 16 vCPUs (Intel Xeon).", "Our DFT code, DD-RSH-CAM single point (58 atoms, 12 k-points): 2.6 min on 16 vCPUs (Intel Xeon).", "Our DFT code, DD-RSH-CAM's screened stand-in single point with band energies (58 atoms, 12 k-points, bands at 3 k-points): 4.3 min on 16 vCPUs (Intel Xeon).", "Our DFT code, r²SCAN single point, 2 runs (58 atoms): 9 s (18 k-points) and 27 s (80 k-points) on 16 vCPUs (Intel Xeon).", "Our DFT code, r²SCAN single point with band energies, 4 runs (58 atoms): from 13 s (18 k-points, bands at 12 k-points) to 22 s (18 k-points, bands at 55 k-points) on 16 vCPUs, summing to 71 s.", "Our DFT code, HSE06 single point with band energies (58 atoms, 12 k-points, bands at 3 k-points): 3.3 min on 16 vCPUs (Intel Xeon).", "Our DFT code, r²SCAN DFPT Γ-point phonons, permittivity and Born charges with their ground state (58 atoms, 18 k-points, further k-points of its own for the field's response): 6.6 min on 16 vCPUs (Intel Xeon).", "pydefect, finite-size charge corrections, 11 runs: 2 to 3 s each on 4 vCPUs (AMD EPYC), summing to 25 s.", "Its runs, timed or not, include those on the perfect crystal, and the semilocal search for the defect's structures."]}}